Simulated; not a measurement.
{"series": "Core levels after adsorption of SiF4 on β-Si₃N₄(0001)", "what_changes": "how the surface is ended", "about": "These values are gathered from the members' own records, and the series may have further members that aren't given here. A pair of members is compared in the methods that have both. The methods disagree on it if two put it in opposite orders, each by more than any stated margin, and it's otherwise too close to tell if one is within that margin. Signs are counted likewise. A percentage is null where the mean size is within the margin. Agreement between methods doesn't show that they're right.", "quantities": [{"quantity": "Si 2p3/2 binding energy from the clean face's vacuum level, in eV", "methods_and_checks": ["Plane-wave PAW DFT in VASP 6.6.1, as the difference of total energies with and without a core hole, corrected on a surface for the hole's periodic images. Each functional takes the same structure, which r²SCAN+rVV10 in our DFT code relaxed, mostly from a learned potential's proposal. Each element's binding energies are tied to one measured line, so the functionals' agreement on their size shows little, and it's their changes between members that test them. The runs have a frozen core, and on our test molecules r²SCAN's 2p shifts of Al, Si, P and S were on average 6 to 7% larger than all-electron PySCF's, by up to 0.6 eV, and some metals' were off by as large a share or more. A small shift whose initial- and final-state parts nearly cancel can be off by a larger one. A member with unlike atoms of an element gives the sort that its note names. Unless the quantity names an element, that atom can be of another element from one member to the next, as the one that binds comes first. Outside metals each face has its own zero, its vacuum level, so a change of binding energy between faces includes that of their potentials, and spectra wouldn't show it as it stands. Members can differ in their site and coverage, and their own records have the known errors."], "members": [{"member": "bare β-Si₃N₄(0001)", "note": "2p3/2 of Si in SiF4, bonded to 4 F, and to N of the surface; its own record has a doubt; its sort is unchecked against measurements", "r²SCAN": 110.87, "HSE06": 111.02, "PBEsol": 110.48}, {"member": "β-Si₃N₄(0001) with 6.0 NH₂ and 6.0 NH per nm²", "note": "2p3/2 of Si in SiF4, bonded to 4 F, and to N of the surface; its sort is unchecked against measurements", "r²SCAN": 107.74, "HSE06": 107.8, "PBEsol": 107.41}], "agreement": {"margin": 0.1, "all methods": {"on_each_member's_sign": {"agree": 2, "disagree": 0}, "on_each_pair's_order": {"agree": 1, "disagree": 0}}, "HSE06 against r²SCAN": {"on_each_member's_sign": {"agree": 2, "disagree": 0}, "on_each_pair's_order": {"agree": 1, "disagree": 0}, "mean_difference": 0.105, "mean_absolute_difference_as_percent_of_the_mean_size": 0.1, "mean_absolute_difference_in_changes_between_members_as_percent_of_their_mean_size": 2.9}, "PBEsol against r²SCAN": {"on_each_member's_sign": {"agree": 2, "disagree": 0}, "on_each_pair's_order": {"agree": 1, "disagree": 0}, "mean_difference": -0.36, "mean_absolute_difference_as_percent_of_the_mean_size": 0.3, "mean_absolute_difference_in_changes_between_members_as_percent_of_their_mean_size": 1.9}}}, {"quantity": "shift from free SiF4's Si bonded to 4 F, in eV", "methods_and_checks": ["Plane-wave PAW DFT in VASP 6.6.1, as the difference of total energies with and without a core hole, corrected on a surface for the hole's periodic images. Each functional takes the same structure, which r²SCAN+rVV10 in our DFT code relaxed, mostly from a learned potential's proposal. Each element's binding energies are tied to one measured line, so the functionals' agreement on their size shows little, and it's their changes between members that test them. The runs have a frozen core, and on our test molecules r²SCAN's 2p shifts of Al, Si, P and S were on average 6 to 7% larger than all-electron PySCF's, by up to 0.6 eV, and some metals' were off by as large a share or more. A small shift whose initial- and final-state parts nearly cancel can be off by a larger one. A member with unlike atoms of an element gives the sort that its note names. Unless the quantity names an element, that atom can be of another element from one member to the next, as the one that binds comes first. Outside metals each face has its own zero, its vacuum level, so a change of binding energy between faces includes that of their potentials, and spectra wouldn't show it as it stands. Members can differ in their site and coverage, and their own records have the known errors."], "members": [{"member": "bare β-Si₃N₄(0001)", "note": "2p3/2 of Si in SiF4, bonded to 4 F, and to N of the surface; counted from free SiF4's Si bonded to 4 F; its own record has a doubt; its sort is unchecked against measurements", "r²SCAN": -1.0, "HSE06": -0.95, "PBEsol": -1.11}, {"member": "β-Si₃N₄(0001) with 6.0 NH₂ and 6.0 NH per nm²", "note": "2p3/2 of Si in SiF4, bonded to 4 F, and to N of the surface; counted from free SiF4's Si bonded to 4 F; its sort is unchecked against measurements", "r²SCAN": -4.13, "HSE06": -4.18, "PBEsol": -4.18}], "agreement": {"margin": 0.1, "all methods": {"on_each_member's_sign": {"agree": 2, "disagree": 0}, "on_each_pair's_order": {"agree": 1, "disagree": 0}}, "HSE06 against r²SCAN": {"on_each_member's_sign": {"agree": 2, "disagree": 0}, "on_each_pair's_order": {"agree": 1, "disagree": 0}, "mean_difference": 0.0, "mean_absolute_difference_as_percent_of_the_mean_size": 1.9, "mean_absolute_difference_in_changes_between_members_as_percent_of_their_mean_size": 3.2}, "PBEsol against r²SCAN": {"on_each_member's_sign": {"agree": 2, "disagree": 0}, "on_each_pair's_order": {"agree": 1, "disagree": 0}, "mean_difference": -0.08, "mean_absolute_difference_as_percent_of_the_mean_size": 3.1, "mean_absolute_difference_in_changes_between_members_as_percent_of_their_mean_size": 1.9}}}, {"quantity": "F 1s binding energy from the clean face's vacuum level, in eV", "methods_and_checks": ["Plane-wave PAW DFT in VASP 6.6.1, as the difference of total energies with and without a core hole, corrected on a surface for the hole's periodic images. Each functional takes the same structure, which r²SCAN+rVV10 in our DFT code relaxed, mostly from a learned potential's proposal. Each element's binding energies are tied to one measured line, so the functionals' agreement on their size shows little, and it's their changes between members that test them. The runs have a frozen core, and on our test molecules r²SCAN's 2p shifts of Al, Si, P and S were on average 6 to 7% larger than all-electron PySCF's, by up to 0.6 eV, and some metals' were off by as large a share or more. A small shift whose initial- and final-state parts nearly cancel can be off by a larger one. A member with unlike atoms of an element gives the sort that its note names. Unless the quantity names an element, that atom can be of another element from one member to the next, as the one that binds comes first. Outside metals each face has its own zero, its vacuum level, so a change of binding energy between faces includes that of their potentials, and spectra wouldn't show it as it stands. Members can differ in their site and coverage, and their own records have the known errors."], "members": [{"member": "bare β-Si₃N₄(0001)", "note": "1s of F in SiF4, bonded to Si, and to Si of the surface; its own record has a doubt; its sort is unchecked against measurements", "r²SCAN": 693.57, "HSE06": 693.49, "PBEsol": 693.44}, {"member": "β-Si₃N₄(0001) with 6.0 NH₂ and 6.0 NH per nm²", "note": "1s of F in SiF4, bonded to Si; the mean of 2 at 689.53 and 2 at 690.47 in r²SCAN; its sort is unchecked against measurements", "r²SCAN": 690.0, "HSE06": 689.92, "PBEsol": 689.95}], "agreement": {"margin": 0.1, "all methods": {"on_each_member's_sign": {"agree": 2, "disagree": 0}, "on_each_pair's_order": {"agree": 1, "disagree": 0}}, "HSE06 against r²SCAN": {"on_each_member's_sign": {"agree": 2, "disagree": 0}, "on_each_pair's_order": {"agree": 1, "disagree": 0}, "mean_difference": -0.08, "mean_absolute_difference_as_percent_of_the_mean_size": 0.0, "mean_absolute_difference_in_changes_between_members_as_percent_of_their_mean_size": 0.0}, "PBEsol against r²SCAN": {"on_each_member's_sign": {"agree": 2, "disagree": 0}, "on_each_pair's_order": {"agree": 1, "disagree": 0}, "mean_difference": -0.09, "mean_absolute_difference_as_percent_of_the_mean_size": 0.0, "mean_absolute_difference_in_changes_between_members_as_percent_of_their_mean_size": 2.2}}}, {"quantity": "shift from free SiF4's F bonded to Si, in eV", "methods_and_checks": ["Plane-wave PAW DFT in VASP 6.6.1, as the difference of total energies with and without a core hole, corrected on a surface for the hole's periodic images. Each functional takes the same structure, which r²SCAN+rVV10 in our DFT code relaxed, mostly from a learned potential's proposal. Each element's binding energies are tied to one measured line, so the functionals' agreement on their size shows little, and it's their changes between members that test them. The runs have a frozen core, and on our test molecules r²SCAN's 2p shifts of Al, Si, P and S were on average 6 to 7% larger than all-electron PySCF's, by up to 0.6 eV, and some metals' were off by as large a share or more. A small shift whose initial- and final-state parts nearly cancel can be off by a larger one. A member with unlike atoms of an element gives the sort that its note names. Unless the quantity names an element, that atom can be of another element from one member to the next, as the one that binds comes first. Outside metals each face has its own zero, its vacuum level, so a change of binding energy between faces includes that of their potentials, and spectra wouldn't show it as it stands. Members can differ in their site and coverage, and their own records have the known errors."], "members": [{"member": "bare β-Si₃N₄(0001)", "note": "1s of F in SiF4, bonded to Si, and to Si of the surface; counted from free SiF4's F bonded to Si; its own record has a doubt; its sort is unchecked against measurements", "r²SCAN": -1.0, "HSE06": -1.07, "PBEsol": -1.09}, {"member": "β-Si₃N₄(0001) with 6.0 NH₂ and 6.0 NH per nm²", "note": "1s of F in SiF4, bonded to Si; the mean of 2 at -5.05 and 2 at -4.10 in r²SCAN; counted from free SiF4's F bonded to Si; its sort is unchecked against measurements", "r²SCAN": -4.57, "HSE06": -4.64, "PBEsol": -4.58}], "agreement": {"margin": 0.1, "all methods": {"on_each_member's_sign": {"agree": 2, "disagree": 0}, "on_each_pair's_order": {"agree": 1, "disagree": 0}}, "HSE06 against r²SCAN": {"on_each_member's_sign": {"agree": 2, "disagree": 0}, "on_each_pair's_order": {"agree": 1, "disagree": 0}, "mean_difference": -0.07, "mean_absolute_difference_as_percent_of_the_mean_size": 2.5, "mean_absolute_difference_in_changes_between_members_as_percent_of_their_mean_size": 0.0}, "PBEsol against r²SCAN": {"on_each_member's_sign": {"agree": 2, "disagree": 0}, "on_each_pair's_order": {"agree": 1, "disagree": 0}, "mean_difference": -0.05, "mean_absolute_difference_as_percent_of_the_mean_size": 1.8, "mean_absolute_difference_in_changes_between_members_as_percent_of_their_mean_size": 2.2}}}, {"quantity": "shift from the substrate's own line, of a surface atom that the species has changed, in eV", "methods_and_checks": ["Plane-wave PAW DFT in VASP 6.6.1, as the difference of total energies with and without a core hole, corrected on a surface for the hole's periodic images. Each functional takes the same structure, which r²SCAN+rVV10 in our DFT code relaxed, mostly from a learned potential's proposal. Each element's binding energies are tied to one measured line, so the functionals' agreement on their size shows little, and it's their changes between members that test them. The runs have a frozen core, and on our test molecules r²SCAN's 2p shifts of Al, Si, P and S were on average 6 to 7% larger than all-electron PySCF's, by up to 0.6 eV, and some metals' were off by as large a share or more. A small shift whose initial- and final-state parts nearly cancel can be off by a larger one. A member with unlike atoms of an element gives the sort that its note names. Unless the quantity names an element, that atom can be of another element from one member to the next, as the one that binds comes first. Outside metals each face has its own zero, its vacuum level, so a change of binding energy between faces includes that of their potentials, and spectra wouldn't show it as it stands. Members can differ in their site and coverage, and their own records have the known errors."], "members": [{"member": "bare β-Si₃N₄(0001)", "note": "2p3/2 of surface Si bonded to 3 N, and to F of the species; its own record has a doubt; its sort is unchecked against measurements", "r²SCAN": 0.92, "HSE06": 0.99, "PBEsol": 0.86}, {"member": "β-Si₃N₄(0001) with 6.0 NH₂ and 6.0 NH per nm²", "note": "1s of surface N bonded to 2 H and Si, and to Si of the species; its sort is unchecked against measurements", "r²SCAN": 3.48, "HSE06": 3.52, "PBEsol": 3.26}], "agreement": {"margin": 0.1, "all methods": {"on_each_member's_sign": {"agree": 2, "disagree": 0}, "on_each_pair's_order": {"agree": 1, "disagree": 0}}, "HSE06 against r²SCAN": {"on_each_member's_sign": {"agree": 2, "disagree": 0}, "on_each_pair's_order": {"agree": 1, "disagree": 0}, "mean_difference": 0.055, "mean_absolute_difference_as_percent_of_the_mean_size": 2.5, "mean_absolute_difference_in_changes_between_members_as_percent_of_their_mean_size": 1.2}, "PBEsol against r²SCAN": {"on_each_member's_sign": {"agree": 2, "disagree": 0}, "on_each_pair's_order": {"agree": 1, "disagree": 0}, "mean_difference": -0.14, "mean_absolute_difference_as_percent_of_the_mean_size": 6.4, "mean_absolute_difference_in_changes_between_members_as_percent_of_their_mean_size": 6.3}}}]}